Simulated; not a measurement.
{"formula": "Ba4SbTe2", "space_group": "I4_1/amd", "property": "Bader charges", "method": {"name": "r²SCAN+rVV10, with Bader's analysis of the density", "program": "our DFT code", "known_error": "In our tests on over 100 crystals, our DFT code's and VASP's mean charges of an element differed by 0.01 e in the median, and by about 0.3 e at most, in perchlorates, where our DFT code's match a calculation with all the electrons."}, "notes": ["A Bader charge is not an oxidation state: in a salt it's usually smaller, and in an alloy it also counts how the atoms share the space.", "Our own script averages the atoms' charges, and gives any maximum of the density on a bond between two like atoms of a non-metal or metalloid to those atoms.", "Electrons between the atoms, as in an electride, count as an atom's unless the density has a maximum there.", "The values leave out spin–orbit coupling."], "caution": "The crystal's structure or ground state is in some doubt; see the notes after the results.", "values": {"mean_charges_e": {"Ba": 1.26, "Sb": -2.08, "Te": -1.49}, "mean_basin_volumes_Å3": {"Ba": 33.9, "Sb": 68.1, "Te": 56.5}}, "structure": {"origin_choice": 2, "cell": {"a": 10.911, "c": 10.646}, "sites": [["Ba", "16h", 0, 0.0629, 0.186], ["Sb", "4a", 0, 0.75, 0.125], ["Te", "8d", 0, 0, 0.5]], "relaxed_in": "r²SCAN+rVV10", "starting_structure": "a calculated one from the Alexandria database"}, "ground_state": {"method": "r²SCAN+rVV10", "program": "our DFT code", "energy_above_hull_meV_per_atom": 115, "magnetic_order": "ferromagnetic"}, "notes_on_the_results": {"notes": ["The remaining notes are on the crystal's structure and ground state.", "DFT often gives a metal weak moments that the real one lacks, so this one's may not be real."]}, "run_times": {"this_property": ["Our DFT code, r²SCAN+rVV10 single point with Bader charges (14 atoms, 192 k-points, spin-polarised): 40 s on 16 vCPUs (AMD EPYC)."]}}